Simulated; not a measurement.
{"formula": "NH4K5Zn4Sn5S17", "space_group": "I-4m2", "property": "phonon spectrum", "method": {"name": "harmonic phonons by finite displacements in r²SCAN+rVV10", "program": "Our DFT code for the forces and phonopy 4.13 for the interpolation, with our own scripts for the force constants and sums", "known_error": "In our tests of r²SCAN, 11 of 136 crystals with a measured structure had an imaginary mode, and in 7 crystals whose lowest mode was at 20i to 73i cm⁻¹, VASP's lay within 9 cm⁻¹ of it."}, "notes": ["The force constants are from frozen waves at 4 distinct wavevectors, on a superlattice that is at least 18 Å across. One further wave was calculated apart, and the interpolation doesn't use it.", "The LO–TO splitting is from Born charges and ε∞ found by perturbation theory in our DFT code with r²SCAN.", "The optical frequencies at Γ are without the shift of the longitudinal modes.", "The zone's boundary is listed only where a wave doubles the cell.", "The dispersion's lines are in the reciprocal axes of the conventional cell, and run from Γ up to the wave that doubles the primitive cell. A point with * is interpolated, which is least sure for the lowest branches, and can make a real mode imaginary. At ζ = 0 the longitudinal modes have their shift for that direction. Only the lowest and the highest modes are listed, and … stands for the rest.", "A negative frequency is an imaginary one.", "Wavevectors q are in the reciprocal axes of the conventional cell. After ≡ comes the shortest equivalent one.", "The values leave out spin–orbit coupling.", "The remaining notes are on the crystal's structure and ground state.", "The gap in r²SCAN+rVV10 is typically 20 to 30% too narrow, by our tests."], "caution": "Some of these results are doubtful; see the notes after them.", "structure": {"cell": {"a": 13.813, "c": 9.343}, "sites": [["K", "2a", 0, 0, 0], ["K", "8g", 0.2636, 0.2636, 0], ["Zn", "8i", 0.1386, 0, 0.3583], ["Sn", "2c", 0, 0.5, 0.25], ["Sn", "8i", 0.224, 0, 0.7285], ["N", "2d", 0, 0.5, 0.75], ["H", "8i", 0.44, 0, 0.1855], ["S", "2b", 0, 0, 0.5], ["S", "8i", 0.2825, 0, 0.4886], ["S", "8i", 0.3585, 0, 0.9022], ["S", "16j", 0.1363, 0.1428, 0.7872]], "relaxed_in": "r²SCAN+rVV10", "starting_structure": "a measured one from the Crystallography Open Database"}, "values": {"has_imaginary_modes": null, "highest_frequency_cm-1": 3437, "optical_frequencies_at_gamma_cm-1": [-67, -47, -30, -30, -24, 42, 42, 55, 63, 63, 69, 70, 70, 72, 74, 74, 77, 80, 80, 84, 88, 88, 90, 93, 94, 95, 95, 96, 99, 102, 102, 105, 107, 107, 113, 115, 116, 119, 119, 119, 123, 123, 128, 135, 136, 136, 136, 140, 140, 143, 145, 146, 146, 155, 159, 159, 166, 166, 168, 173, 178, 264, 274, 274, 276, 280, 280, 284, 286, 290, 290, 296, 302, 302, 302, 316, 317, 317, 317, 327, 334, 334, 335, 344, 349, 350, 350, 352, 356, 358, 358, 358, 363, 379, 382, 382, 1437, 1437, 1449, 1693, 1700, 3325, 3423, 3423, 3434], "highest_longitudinal_frequency_at_gamma_cm-1": 3437, "frequencies_at_zone_boundary_cm-1": {"q = (1/2, 0, 1/2)": [-66, -32, -32, -20, -13, 31, 32, 40, 44, 50, 54, 56, 59, 66, 68, 68, 70, 71, 74, 76, 76, 81, 85, 85, 87, 88, 90, 93, 93, 94, 96, 96, 98, 100, 103, 104, 111, 114, 116, 116, 118, 122, 124, 125, 128, 130, 131, 134, 137, 139, 140, 141, 146, 147, 149, 152, 156, 157, 163, 165, 165, 168, 172, 176, 268, 274, 276, 276, 280, 285, 287, 290, 292, 293, 296, 302, 302, 303, 314, 317, 317, 319, 328, 335, 335, 338, 343, 348, 348, 351, 353, 356, 357, 358, 359, 365, 382, 384, 389, 1438, 1438, 1452, 1693, 1701, 3326, 3423, 3423, 3436], "q = (1/2, 1/2, 0)": [-64, -46, -31, 13, 19, 27, 32, 40, 47, 52, 53, 54, 55, 64, 67, 69, 71, 73, 77, 77, 81, 82, 82, 85, 89, 90, 90, 92, 95, 96, 97, 99, 100, 101, 102, 104, 109, 110, 113, 117, 121, 122, 123, 124, 129, 130, 130, 132, 133, 135, 139, 141, 142, 145, 149, 152, 156, 159, 162, 164, 167, 173, 174, 177, 268, 269, 276, 278, 282, 285, 287, 289, 290, 294, 300, 301, 302, 302, 316, 316, 318, 319, 327, 333, 334, 344, 348, 350, 350, 353, 353, 355, 357, 358, 358, 363, 380, 381, 391, 1437, 1438, 1450, 1693, 1700, 3326, 3423, 3424, 3434], "q = (0, 0, 1) ≡ (1, 0, 0)": [-64, -46, -21, -21, 29, 31, 31, 46, 48, 48, 48, 48, 62, 63, 63, 66, 73, 73, 76, 77, 77, 79, 86, 86, 86, 86, 92, 95, 95, 96, 97, 102, 102, 103, 108, 108, 110, 112, 115, 120, 120, 121, 121, 123, 123, 128, 128, 128, 133, 133, 142, 142, 144, 144, 150, 150, 153, 155, 166, 167, 168, 171, 171, 180, 274, 274, 274, 280, 281, 281, 288, 288, 291, 291, 291, 303, 304, 304, 316, 317, 317, 320, 326, 334, 334, 344, 344, 349, 351, 351, 353, 353, 354, 358, 358, 364, 385, 385, 386, 1437, 1437, 1450, 1693, 1700, 3326, 3423, 3423, 3435]}, "dispersion_cm-1": {"(ζ, 0, 0)": {"ζ = 0": [-67, -47, -30, -24, 0, 0, 0, 12, 42, 42, 55, 63, 65, 69, 70, 71, 72, "…", 1700, 3325, 3423, 3424, 3434], "ζ = 1/2*": [-65, -47, -27, 7, 16, 23, 24, 38, 40, 47, 51, 59, 63, 64, 67, "…", 1700, 3325, 3423, 3424, 3434], "ζ = 1": [-64, -45, -21, -21, 29, 31, 31, 46, 48, 48, 48, 48, 62, 63, 63, 66, 73, 73, 76, 77, 77, "…", 1693, 1700, 3326, 3423, 3423, 3435]}, "(ζ, ζ, 0)": {"ζ = 0": [-67, -47, -30, -24, 0, 0, 0, 12, 42, 42, 55, 63, 65, 69, 70, 71, 72, "…", 1700, 3325, 3423, 3424, 3434], "ζ = 1/4*": [-66, -47, -30, -13, 15, 16, 18, 31, 41, 44, 55, 62, 62, 66, 67, "…", 1700, 3325, 3423, 3424, 3434], "ζ = 1/2": [-64, -46, -31, 13, 19, 27, 32, 40, 47, 52, 53, 54, 55, 64, 67, "…", 1700, 3326, 3423, 3424, 3434]}, "(0, 0, ζ)": {"ζ = 0": [-67, -30, -30, -24, 0, 0, 0, 22, 42, 42, 60, 63, 63, 69, 70, 70, 72, 74, 76, 77, 80, 80, "…", 1693, 1700, 3325, 3423, 3423, 3437], "ζ = 1/4*": [-67, -33, -33, -24, 18, 18, 20, 29, 40, 40, 56, 64, 64, 68, 68, 71, 71, 74, 76, 77, "…", 1693, 1700, 3325, 3423, 3423, 3437], "ζ = 1/2*": [-67, -33, -33, -17, -13, 30, 30, 39, 39, 41, 54, 61, 65, 65, 70, 70, 72, 72, 73, 78, "…", 1693, 1701, 3325, 3423, 3423, 3436], "ζ = 1": [-64, -45, -21, -21, 29, 31, 31, 46, 48, 48, 48, 48, 62, 63, 63, 66, 73, 73, 76, 77, 77, "…", 1693, 1700, 3326, 3423, 3423, 3435]}}, "density_of_states": {"bin_width_cm-1": 200, "percent_of_modes": [55, 32, 0, 0, 0, 0, 0, 3, 2, 0, 0, 0, 0, 0, 0, 0, 1, 3], "percent_imaginary": 3.8}, "mean_frequency_cm-1": null, "zero_point_energy_meV_per_atom": null, "vibrational_entropy_J_per_K_mol_atoms": null, "isochoric_heat_capacity_J_per_K_mol_atoms": null}, "ground_state": {"method": "r²SCAN+rVV10", "program": "our DFT code", "energy_above_hull_meV_per_atom": 17, "magnetic_order": "none"}, "notes_on_the_results": {"notes": ["It isn't settled whether any mode is imaginary. The lowest calculated mode is 67i cm⁻¹ at Γ. That mode's stiffness is within the calculation's noise of zero. The mode's curvature is −0.02 eV/Å², and the noise is put at 0.02, which makes every low frequency unsure, above all a light atom's. It has 91% of its kinetic energy on H, and moves the atoms mostly perpendicular to c. H moves furthest.", "The sums over the modes don't count as values, since they need every mode to be real, which is in doubt. With every imaginary mode, which is 3.8% of all, taken as a real one of the same size, the sums over the zone give a mean frequency of 362 cm⁻¹, a zero-point energy of 67.3 meV per atom, and at 298 K an entropy of 32.9 and a heat capacity of 21.1 J/(K·mol of atoms). The lowest gap in the spectrum runs from 180 to 264 cm⁻¹."]}, "run_times": {"this_property": ["Our DFT code, r²SCAN+rVV10 single point, 181 runs: from 17 s (36 atoms, 32 k-points) to 2.4 min (108 atoms, 16 k-points) on 16 vCPUs (AMD EPYC), summing to 2.8 h.", "Our DFT code, r²SCAN DFPT permittivity and Born charges with their ground state (36 atoms, 3×3×3 k-mesh, further k-points of its own for the field's response): 47 s on 16 vCPUs (AMD EPYC).", "phonopy, phonon spectrum and thermal properties from given force constants (36 atoms): 8 s on 4 vCPUs (AMD EPYC).", "phonopy, phonon density of states from given force constants (36 atoms): 4 s on 4 vCPUs (AMD EPYC).", "phonopy, phonon dispersion from given force constants (36 atoms): 2 s on 4 vCPUs (AMD EPYC).", "Together these used 45 vCPU-hours."]}}